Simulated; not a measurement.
{"formula": "Na5Co3F14", "space_group": "P2_1/c", "property": "phonon spectrum", "method": {"name": "harmonic phonons by finite displacements in r²SCAN+U", "program": "Our DFT code for the forces and phonopy 4.13 for the interpolation, with our own scripts for the force constants and sums", "known_error": "In our tests of r²SCAN, 11 of 136 crystals with a measured structure had an imaginary mode, and in 7 crystals whose lowest mode was at 20i to 73i cm⁻¹, VASP's lay within 9 cm⁻¹ of it."}, "notes": ["The force constants are from frozen waves at 8 distinct wavevectors, on a superlattice that is at least 14 Å across.", "The LO–TO splitting is from Born charges and ε∞ found by perturbation theory in our DFT code with PBEsol+U, on the crystal as relaxed in PBEsol+U, with a U of 3.32 eV on Co, so the longitudinal modes and the highest frequency are less sure than the rest.", "The optical frequencies at Γ are without the shift of the longitudinal modes.", "The zone's boundary is listed only where a wave doubles the cell.", "The forces are those of its calculated ferrimagnetic order at 0 K.", "The dispersion's lines are in the reciprocal axes of the conventional cell, and run from Γ up to the wave that doubles the primitive cell. A point with * is interpolated, which is least sure for the lowest branches, and can make a real mode imaginary. At ζ = 0 the longitudinal modes have their shift for that direction. Only the lowest and the highest modes are listed, and … stands for the rest.", "A negative frequency is an imaginary one.", "Wavevectors q are in the reciprocal axes of the conventional cell.", "The remaining notes are on the crystal's structure and ground state.", "In our tests on five chlorides and bromides, the gap in r²SCAN with a U was up to 1.5 eV too narrow. We have tested no fluoride, whose gap may be several eV too narrow.", "r²SCAN+U can choose the wrong magnetic order, or give one to a crystal that really has none.", "With a U, an order of the d orbitals can distort a crystal far more than it really does."], "caution": "Some of these results are doubtful; see the notes after them.", "structure": {"cell": {"a": 7.352, "b": 7.282, "c": 12.51, "beta": 125.81}, "sites": [["Na", "2a", 0, 0, 0], ["Na", "4e", 0.0017, 0.1907, 0.75], ["Na", "4e", 0.4642, 0.7348, 0.2221], ["Co", "2b", 0.5, 0, 0], ["Co", "2c", 0, 0, 0.5], ["Co", "2d", 0.5, 0, 0.5], ["F", "4e", 0.0795, 0.7202, 0.1062], ["F", "4e", 0.1879, 0.1472, 0.646], ["F", "4e", 0.1881, 0.5642, 0.3725], ["F", "4e", 0.2295, 0.5721, 0.978], ["F", "4e", 0.3702, 0.5618, 0.8272], ["F", "4e", 0.3912, 0.2486, 0.4339], ["F", "4e", 0.4195, 0.0194, 0.1168]], "relaxed_in": "r²SCAN+U (U = 2.3 eV on Co)", "starting_structure": "a calculated one from the Materials Cloud three-dimensional crystals database, as copied in the data set Massive Atomic Diversity"}, "values": {"has_imaginary_modes": true, "most_imaginary_frequency_cm-1": -34, "most_imaginary_at": "q = (1/2, 1/2, 0)", "highest_frequency_cm-1": 626, "optical_frequencies_at_gamma_cm-1": [17, 31, 41, 44, 72, 72, 72, 74, 75, 78, 82, 88, 93, 94, 96, 99, 102, 103, 109, 109, 111, 112, 114, 115, 121, 124, 128, 130, 132, 138, 142, 146, 151, 151, 157, 157, 159, 160, 163, 165, 165, 169, 170, 172, 178, 181, 181, 183, 187, 193, 194, 197, 198, 198, 201, 201, 207, 212, 213, 213, 215, 220, 220, 228, 229, 233, 235, 237, 239, 241, 242, 244, 247, 249, 254, 260, 260, 262, 263, 267, 272, 272, 276, 279, 282, 284, 286, 291, 293, 294, 295, 296, 300, 305, 306, 309, 321, 335, 343, 374, 375, 392, 394, 412, 416, 418, 437, 443, 449, 450, 458, 466, 471, 480, 484, 519, 519, 520, 524, 541, 543, 545, 548, 566, 566, 582, 603, 605, 614], "highest_longitudinal_frequency_at_gamma_cm-1": 626, "frequencies_at_zone_boundary_cm-1": {"q = (1/2, 1/2, 0)": [-34, -34, 42, 42, 45, 45, 61, 61, 73, 73, 78, 78, 88, 88, 99, 99, 101, 101, 110, 110, 111, 111, 115, 115, 119, 119, 126, 126, 131, 131, 137, 137, 141, 141, 144, 144, 146, 146, 156, 156, 163, 163, 168, 168, 173, 173, 181, 181, 184, 184, 185, 185, 189, 189, 194, 194, 203, 203, 206, 206, 212, 212, 214, 214, 223, 223, 227, 227, 236, 236, 238, 238, 243, 243, 245, 245, 258, 258, 261, 261, 264, 264, 272, 272, 277, 277, 283, 283, 286, 286, 294, 294, 296, 296, 306, 306, 322, 322, 336, 336, 349, 349, 358, 358, 360, 360, 390, 390, 440, 440, 454, 454, 460, 460, 466, 466, 478, 478, 499, 499, 517, 517, 548, 548, 560, 560, 598, 598, 612, 612, 615, 615], "q = (1/2, 0, 0)": [-33, -27, 50, 54, 58, 61, 65, 66, 68, 68, 69, 77, 88, 88, 91, 92, 94, 97, 104, 104, 105, 112, 113, 115, 119, 121, 122, 124, 124, 129, 137, 138, 139, 142, 146, 148, 151, 151, 152, 153, 159, 161, 162, 167, 168, 169, 173, 174, 176, 177, 180, 187, 191, 192, 193, 193, 200, 200, 204, 211, 215, 220, 221, 224, 226, 226, 228, 228, 238, 239, 239, 242, 245, 247, 251, 254, 254, 255, 257, 258, 266, 267, 267, 269, 271, 272, 272, 281, 284, 286, 290, 291, 292, 298, 303, 308, 312, 313, 331, 347, 348, 350, 362, 367, 373, 375, 397, 403, 419, 430, 446, 454, 461, 464, 473, 478, 482, 484, 490, 501, 523, 524, 532, 537, 555, 565, 586, 599, 610, 614, 619, 621], "q = (1/2, 1/2, 1/2)": [-33, -33, 39, 39, 42, 42, 65, 65, 70, 70, 77, 77, 93, 93, 100, 100, 105, 105, 107, 107, 111, 111, 113, 113, 119, 119, 120, 120, 132, 132, 139, 139, 140, 140, 144, 144, 147, 147, 151, 151, 167, 167, 172, 172, 174, 174, 178, 178, 184, 184, 186, 186, 192, 192, 193, 193, 201, 201, 206, 206, 207, 207, 220, 220, 221, 221, 228, 228, 232, 232, 240, 240, 242, 242, 252, 252, 252, 252, 262, 262, 265, 265, 273, 273, 279, 279, 281, 281, 286, 286, 293, 293, 293, 293, 306, 306, 320, 320, 335, 335, 353, 353, 359, 359, 365, 365, 388, 388, 435, 435, 445, 445, 452, 452, 476, 476, 478, 478, 496, 496, 527, 527, 554, 554, 570, 570, 584, 584, 613, 613, 616, 616], "q = (1/2, 0, 1/2)": [-28, -28, 53, 53, 57, 57, 61, 61, 73, 73, 74, 74, 83, 83, 88, 88, 97, 97, 100, 100, 107, 107, 114, 114, 123, 123, 125, 125, 128, 128, 130, 130, 141, 141, 148, 148, 151, 151, 158, 158, 159, 159, 166, 166, 169, 169, 174, 174, 180, 180, 184, 184, 189, 189, 194, 194, 203, 203, 206, 206, 212, 212, 219, 219, 228, 228, 231, 231, 234, 234, 241, 241, 249, 249, 251, 251, 254, 254, 260, 260, 264, 264, 269, 269, 274, 274, 281, 281, 286, 286, 291, 291, 291, 291, 305, 305, 311, 311, 337, 337, 351, 351, 366, 366, 372, 372, 398, 398, 427, 427, 445, 445, 466, 466, 474, 474, 483, 483, 483, 483, 532, 532, 545, 545, 557, 557, 592, 592, 610, 610, 621, 621], "q = (0, 1/2, 0)": [-26, -26, 32, 32, 56, 56, 61, 61, 66, 66, 76, 76, 82, 82, 89, 89, 93, 93, 97, 97, 112, 112, 114, 114, 123, 123, 128, 128, 131, 131, 136, 136, 140, 140, 143, 143, 154, 154, 155, 155, 158, 158, 170, 170, 177, 177, 180, 180, 183, 183, 184, 184, 189, 189, 194, 194, 202, 202, 209, 209, 210, 210, 216, 216, 219, 219, 223, 223, 228, 228, 237, 237, 244, 244, 253, 253, 254, 254, 256, 256, 262, 262, 274, 274, 278, 278, 280, 280, 286, 286, 294, 294, 297, 297, 308, 308, 315, 315, 326, 326, 338, 338, 360, 360, 375, 375, 419, 419, 434, 434, 443, 443, 457, 457, 463, 463, 495, 495, 522, 522, 542, 542, 547, 547, 560, 560, 571, 571, 595, 595, 607, 607], "q = (0, 1/2, 1/2)": [-23, -23, 39, 39, 57, 57, 63, 63, 66, 66, 69, 69, 76, 76, 85, 85, 99, 99, 103, 103, 109, 109, 114, 114, 122, 122, 128, 128, 133, 133, 133, 133, 138, 138, 150, 150, 151, 151, 160, 160, 161, 161, 172, 172, 173, 173, 177, 177, 182, 182, 186, 186, 188, 188, 193, 193, 197, 197, 208, 208, 209, 209, 218, 218, 219, 219, 226, 226, 228, 228, 238, 238, 240, 240, 253, 253, 256, 256, 261, 261, 262, 262, 272, 272, 276, 276, 278, 278, 291, 291, 294, 294, 296, 296, 306, 306, 316, 316, 324, 324, 343, 343, 351, 351, 379, 379, 420, 420, 441, 441, 444, 444, 461, 461, 466, 466, 477, 477, 531, 531, 538, 538, 548, 548, 556, 556, 566, 566, 603, 603, 607, 607], "q = (0, 0, 1/2)": [27, 27, 35, 35, 45, 45, 56, 56, 70, 70, 77, 77, 79, 79, 88, 88, 92, 92, 102, 102, 104, 104, 114, 114, 116, 116, 119, 119, 129, 129, 135, 135, 137, 137, 148, 148, 149, 149, 157, 157, 159, 159, 167, 167, 170, 170, 177, 177, 183, 183, 187, 187, 190, 190, 196, 196, 198, 198, 207, 207, 210, 210, 219, 219, 222, 222, 227, 227, 236, 236, 241, 241, 242, 242, 251, 251, 254, 254, 259, 259, 261, 261, 274, 274, 278, 278, 283, 283, 288, 288, 293, 293, 295, 295, 296, 296, 306, 306, 314, 314, 340, 340, 370, 370, 397, 397, 415, 415, 424, 424, 446, 446, 458, 458, 479, 479, 488, 488, 516, 516, 528, 528, 545, 545, 548, 548, 567, 567, 604, 604, 618, 618]}, "dispersion_cm-1": {"(ζ, 0, 0)": {"ζ = 0": [0, 0, 0, 19, 31, 41, 44, 72, 72, 73, 75, 78, 81, 85, 88, 93, 94, 96, "…", 577, 603, 605, 614, 617], "ζ = 1/4*": [-18, -16, 36, 38, 43, 46, 63, 68, 71, 73, 77, 78, 83, 86, 89, "…", 589, 608, 611, 614, 617], "ζ = 1/2": [-33, -27, 50, 54, 58, 61, 65, 65, 68, 68, 69, 77, 88, 88, 91, "…", 599, 610, 615, 619, 621]}, "(0, ζ, 0)": {"ζ = 0": [0, 0, 0, 17, 38, 41, 44, 71, 72, 72, 74, 75, 78, 81, 88, 93, 96, "…", 575, 582, 603, 605, 617], "ζ = 1/4*": [-17, 22, 30, 33, 35, 39, 60, 62, 68, 73, 74, 78, 81, 81, 83, "…", 574, 585, 605, 606, 610], "ζ = 11/24*": [-27, -25, 32, 34, 52, 58, 58, 64, 65, 68, 74, 77, 81, 83, 88, "…", 571, 593, 597, 607, 607], "ζ = 1/2": [-26, -26, 32, 32, 56, 56, 61, 61, 66, 66, 76, 76, 82, 82, 89, 89, 93, 93, 97, 97, 112, 112, 114, 114, 123, 123, 128, 128, 131, 131, "…", 547, 547, 560, 560, 571, 571, 595, 595, 607, 607]}, "(0, 0, ζ)": {"ζ = 0": [0, 0, 0, 30, 31, 41, 44, 72, 72, 72, 74, 75, 78, 81, 88, 93, 94, 96, "…", 569, 603, 605, 614, 619], "ζ = 1/4*": [20, 23, 29, 30, 38, 39, 46, 64, 69, 73, 74, 75, 79, 85, 87, "…", 568, 604, 605, 615, 619], "ζ = 1/2": [27, 27, 35, 35, 45, 45, 56, 56, 70, 70, 77, 77, 79, 79, 88, 88, 92, 92, 102, 102, 104, 104, 114, 114, 116, 116, 119, 119, 129, 129, "…", 545, 545, 548, 548, 567, 567, 604, 604, 618, 618]}}, "density_of_states": {"bin_width_cm-1": 40, "percent_of_modes": [1, 7, 10, 11, 12, 11, 12, 9, 3, 3, 2, 5, 2, 4, 2, 3], "percent_imaginary": 1.2}, "mean_frequency_cm-1": null, "zero_point_energy_meV_per_atom": null, "vibrational_entropy_J_per_K_mol_atoms": null, "isochoric_heat_capacity_J_per_K_mol_atoms": null}, "ground_state": {"method": "r²SCAN+U", "program": "our DFT code", "energy_above_hull_meV_per_atom": 4, "magnetic_order": "ferrimagnetic"}, "notes_on_the_results": {"notes": ["There are imaginary modes at 6 of the 8 wavevectors that were calculated. The lowest calculated mode is 34i cm⁻¹ at q = (1/2, 1/2, 0). It has 71% of its kinetic energy on Na and 28% on F. Na moves furthest. So the crystal would distort at 0 K, unless zero-point motion prevents it. Heat can make such a structure stable, which harmonic phonons can't show.", "The sums over the modes don't count as values, since they need every mode to be real. With every imaginary mode, which is 1.2% of all, taken as a real one of the same size, the sums over the zone give a mean frequency of 255 cm⁻¹, a zero-point energy of 47.5 meV per atom, and at 298 K an entropy of 26.8 and a heat capacity of 21.5 J/(K·mol of atoms).", "Its d or f orbitals are ordered, and how its modes split depends on which of their states the search found.", "The remaining notes are on the crystal's structure and ground state.", "The crystal's relaxation moved far from the starting structure.", "The crystal's relaxation began in space group P4/mnc with 44 atoms in the primitive cell, and didn't keep that symmetry."]}, "run_times": {"this_property": ["Our DFT code, r²SCAN+U single point, 311 runs (spin-polarised): from 61 s (44 atoms, 64 k-points) to 7.0 min (88 atoms, 32 k-points) on 16 vCPUs (AMD EPYC), summing to 20 h.", "Our DFT code, PBEsol+U single point, 3 runs (44 atoms, spin-polarised): from 14 s (24 k-points) to 37 s (72 k-points) on 16 vCPUs (AMD EPYC), summing to 74 s.", "Our DFT code, PBEsol+U search for the lowest filling of the orbitals (44 atoms, 4 k-points, spin-polarised, light settings): 5.3 min on 4 vCPUs (AMD EPYC).", "Our DFT code, PBEsol+U relaxation (44 atoms, 24 k-points, spin-polarised, 8 steps): 53 s on 16 vCPUs (AMD EPYC).", "Our DFT code, PBEsol+U single point with band energies, 2 runs (44 atoms, 72 k-points, spin-polarised): 35 s (bands at 5 k-points) and 61 s (bands at 56 k-points) on 16 vCPUs (AMD EPYC).", "Our DFT code, PBEsol+U DFPT permittivity and Born charges with their ground state (44 atoms, 36 k-points, further k-points of its own for the field's response, spin-polarised): 15 min on 16 vCPUs (AMD EPYC).", "phonopy, phonon spectrum and thermal properties from given force constants (44 atoms): 20 s on 4 vCPUs (AMD EPYC).", "phonopy, phonon density of states from given force constants (44 atoms): 7 s on 4 vCPUs (AMD EPYC).", "phonopy, phonon dispersion from given force constants (44 atoms): 3 s on 4 vCPUs (AMD EPYC).", "Together these used 329 vCPU-hours."]}}